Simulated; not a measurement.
{"formula": "MnSn2O6", "space_group": "P4_2/mnm", "property": "refractive index and optical absorption", "method": {"name": "r²SCAN+U by independent particles, moved to HSE06's gap, without excitons, local fields, phonons or spin–orbit coupling", "program": "dft", "known_error": "We have no test on magnets, and in our tests on 54 other crystals with direct gaps over 1.2 eV, it missed the refractive index measured below the gap by 3% on average."}, "notes": ["In a magnet one shift for all transitions is crude, and those within an ion's own shell, which colour many such crystals, are missing.", "The onsets share the error of HSE06's gap. In our tests on 44 magnetic insulators of 3d metals, HSE06 missed the measured gap, mostly an edge of absorption, by 0.7 eV on average, and was usually too wide.", "The remaining notes are on the crystal's structure and ground state.", "In our tests on oxides, the gap in r²SCAN with a U missed measured ones by 0.5 eV on average, and was about as often too wide as too narrow.", "r²SCAN+U can choose the wrong magnetic order, or give one to a crystal that really has none."], "values": {"refractive_index_at_long_wavelengths": 2.21, "electronic_permittivity": 4.87, "refractive_index_at_589_nm": 2.31, "refractive_index_at_589_nm_by_polarisation": {"across c": 2.26, "along c": 2.39}, "birefringence_at_long_wavelengths": 0.128, "birefringence_at_589_nm": 0.132, "abbe_number": null, "onset_of_direct_absorption_at_1_per_μm_eV": 3.38, "onset_above_band_gap_eV": 0.94, "onset_of_direct_absorption_at_10_per_μm_eV": 3.84, "direct_absorption_at_589_nm_per_μm": 0, "efficiency_of_an_ideal_solar_cell_0.5_μm_thick_by_direct_absorption_percent": 1.7}, "structure": {"cell": {"a": 4.641, "c": 9.306}, "sites": [["Mn", "2a", 0, 0, 0], ["Sn", "4e", 0, 0, 0.3339], ["O", "4f", 0.2928, 0.2928, 0], ["O", "8j", 0.3123, 0.3123, 0.3425]], "relaxed_in": "r²SCAN+U (U = 1.7 eV on Mn)", "starting_structure": "a calculated one from the Alexandria database"}, "ground_state": {"method": "r²SCAN+U", "program": "dft", "energy_above_hull_meV_per_atom": 40, "magnetic_order": "ferromagnetic"}, "notes_on_the_results": {"notes": ["Every transition is moved up by 1.24 eV, which makes the least direct gap 2.92 eV, as in HSE06. The band gap in HSE06 is 2.44 eV, and without a phonon or the flip of a spin nothing is absorbed between the two.", "The transition across r²SCAN+U's least direct gap, at Γ, is forbidden or nearly so: its Kane energy 2|p|²/m is under 0.01 eV. The first transition at that point whose mean Kane energy is 1 eV or more lies 0.81 eV higher.", "Direct absorption that is under 1 per μm, but can still matter in a thick piece, begins at the least direct gap of 2.92 eV.", "Some polarisation reaches 1 per μm at 3.36 eV, and at 3.70 eV all of them do, a spread of 0.33 eV. By axis, it is first reached at 3.36 eV across c and 3.70 eV along c.", "Up to 10 eV, the mean ε₂, smoothed, has peaks of 4.6 at 4.6 eV and 6.3 at 5.6 eV.", "The mean index rises by 0.0840 from 656 to 486 nm, for an Abbe number of 15.6, which doesn't count, since with the flip of a spin the crystal could absorb some of that light across its band gap.", "Sunlight (AM1.5G) offers 6.9 mA/cm² above the band gap of 2.44 eV, of which a film 500 nm thick on a mirror, with no reflection at its front, absorbs 0.9 by direct transitions. With only the radiative loss of a perfect absorber with that gap, a film's efficiency would be 1.7%."]}, "run_times": {"this_property": ["HSE06 single point with band energies (18 atoms, 75 k-points, bands at 4 k-points, spin-polarised): 31 s on 16 vCPUs (AMD EPYC).", "r²SCAN+U single point with independent-particle optics, 2 runs (18 atoms, 256 k-points, spin-polarised): 18 s (1 k-point for the optics, 35 empty bands) and 4.8 min (57 empty bands) on 16 vCPUs (AMD EPYC).", "Together these used 91 vCPU-minutes."]}}